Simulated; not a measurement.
{"formula": "CoAsTe", "space_group": "Pbca", "property": "band gap", "method": {"name": "HSE06, without phonons or spin–orbit coupling, but for the values that name the coupling", "program": "dft", "known_error": "In our tests on eight compounds of Cr, Fe, Co or Ni without moments, HSE06's gap was always wider than the measured one, by 0.5 to 2.3 eV, about as much as it lay above plain r²SCAN's."}, "notes": ["If this gap lies between the filled and the empty d levels of Co, HSE06 may overstate it, since in pyrite it sets such levels over 1 eV farther apart than GW does (Zhang and Jiang, 2021, Front. Chem. 9, 747972).", "HSE06's band edges were sought on its k-mesh, at points where the ground state's bands lie at or near their edges, and where its own levels pointed to a narrower gap. So a place that symmetry doesn't fix is usually taken from those bands, and is only rough.", "The change that spin–orbit coupling makes to the gap is from HSE06 made self-consistent with it.", "Coordinates of k are in the reciprocal axes of the conventional cell."], "caution": "The crystal's structure or ground state is in some doubt; see the notes after the results.", "values": {"band_gap_eV": 0.6, "gap_type": "indirect", "valence_top_at": "near k = (0, 0, 0.45)", "conduction_bottom_at": "Γ", "least_direct_gap_eV": 0.67, "least_direct_gap_at": "near k = (0, 0, 0.38)", "band_gap_with_spin_orbit_eV": 0.62, "least_direct_gap_with_spin_orbit_eV": 0.7}, "structure": {"cell": {"a": 5.985, "b": 6.1, "c": 11.956}, "sites": [["Co", "8c", 0.0103, 0.1713, 0.1207], ["As", "8c", 0.1382, 0.6772, 0.5618], ["Te", "8c", 0.1208, 0.0552, 0.3214]], "relaxed_in": "r²SCAN", "starting_structure": "a guess, made by putting other elements into another crystal's structure, and relaxing or resizing it with learned potentials"}, "ground_state": {"method": "r²SCAN", "program": "dft", "energy_above_hull_meV_per_atom": 0, "band_gap_eV": 0.22, "band_gap_with_spin_orbit_eV": 0.24, "magnetic_order": "none"}, "notes_on_the_results": {"notes": ["At their nearest, the two edges' k-points lie 0.24 Å⁻¹ apart.", "The coupling changes the ground state's gap by at most a third, and on average narrows its direct gaps by under a third of the least one, so the bands are taken not to be inverted by it.", "The remaining notes are on the crystal's structure and ground state.", "The ground state's band edges weren't searched for again with spin–orbit coupling, so its gap with that may be too wide."]}, "run_times": {"this_property": ["HSE06 single point with band energies, 2 runs (24 atoms, 75 k-points): 2.1 min (bands at 8 k-points) and 2.3 min (bands at 11 k-points) on 32 vCPUs (Intel Xeon).", "HSE06 single point with band energies, 6 runs (24 atoms): from 30 s (8 k-points, bands at 6 k-points) to 3.2 min (24 k-points, bands at 8 k-points) on 16 vCPUs, summing to 7.9 min.", "HSE06 single point (24 atoms, 75 k-points): 2.2 min on 32 vCPUs (Intel Xeon).", "HSE06 single point, 2 runs (24 atoms): 17 s (8 k-points) and 33 s (24 k-points) on 16 vCPUs (AMD EPYC).", "HSE06+SOC single point with band energies, 3 runs (24 atoms, 24 k-points): from 16 min (bands at 6 k-points) to 18 min (bands at 7 k-points) on 32 vCPUs (Intel Xeon), summing to 50 min.", "Together these used 33 vCPU-hours."]}}